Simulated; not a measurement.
{"formula": "Sn4PTe2Se", "space_group": "P2/m", "property": "orbital make-up of the electronic states", "method": {"name": "r²SCAN+rVV10, with Löwdin's projections of the states", "program": "our DFT code", "known_error": "In our tests on 61 crystals, our DFT code and VASP agreed within 0.05 eV on a centre and 1 point on a share nine times in ten, but another choice of orbitals often changes a share by 10 to 60% of itself, and typically moves a centre by 0.1 eV, or by 0.3 for an early metal's d and 0.7 for a metal's p."}, "notes": ["Our DFT code projects the states on free atoms' orbitals, made orthogonal by Löwdin's method, and our own script averages over energy, so counts and shares are approximate.", "A shell's centre is the mean energy of the middle 80% of its filled states, over all its element's atoms, and its marks are the means around their 10% and 90% points. Its count includes its share of the bonds, so a formally empty shell has one too.", "Energies are from the Fermi level, and states are counted down to −17 eV. A shell may have gaps between its marks, so its centre is a mean and needn't be a level. Weight in a distant band can pull a mark far out, and the centre too.", "Densities of states are of both spins, and are converged to about 5%, except beside narrow peaks and in dips. Those at the Fermi level are averaged over about 0.1 eV, so beside a steep edge they take in its tail.", "The rest of the states lies in shells that aren't named, such as most elements' outer s, or in no orbital, as between the atoms.", "These states are calculated without spin–orbit coupling, which would split Se 4p, Sn 5p and Te 5p."], "values": {"filled_shells": {"Sn 5s": {"electrons_per_atom": 1.8, "centre_eV": -6.24, "lower_mark_eV": -9.7, "upper_mark_eV": -1.0}, "Sn 5p": {"electrons_per_atom": 2.0, "centre_eV": null, "lower_mark_eV": null, "upper_mark_eV": -1.0}, "P 3p": {"electrons_per_atom": 3.7, "centre_eV": -3.1, "lower_mark_eV": -7.3, "upper_mark_eV": -0.6}, "Te 5s": {"electrons_per_atom": 1.8, "centre_eV": -11.41, "lower_mark_eV": -12.5, "upper_mark_eV": -7.1}, "Te 5p": {"electrons_per_atom": 4.3, "centre_eV": -2.96, "lower_mark_eV": -6.6, "upper_mark_eV": -0.9}, "Se 4p": {"electrons_per_atom": 4.4, "centre_eV": -3.59, "lower_mark_eV": -7.0, "upper_mark_eV": -1.2}}, "states_at_the_fermi_level_per_eV_per_atom": 0.31, "mean_states_per_eV_per_atom_in_ranges_from_the_fermi_level": {"−1.5 to 0 eV": 0.44, "−0.3 to 0 eV": 0.48, "0 to 0.3 eV": 0.3, "0 to 1.5 eV": 0.26}, "shares_at_the_fermi_level_percent": {"Sn 5p": 24, "Te 5p": 23, "Sn 5s": 23, "P 3p": 17, "Se 4p": 8, "Te 5s": 1, "the rest": 4}, "states_at_the_fermi_level_per_eV_per_atom_of_its_element": {"Sn 5s": 0.15, "Sn 5p": 0.15, "P 3p": 0.41, "Te 5s": 0.014, "Te 5p": 0.29, "Se 4p": 0.19}}, "structure": {"cell": {"a": 7.396, "b": 4.215, "c": 7.439, "beta": 109.1}, "sites": [["Sn", "2m", 0.2475, 0, 0.7735], ["Sn", "2n", 0.2297, 0.5, 0.2208], ["P", "1a", 0, 0, 0], ["Te", "1f", 0, 0.5, 0.5], ["Te", "1g", 0.5, 0, 0.5], ["Se", "1e", 0.5, 0.5, 0]], "relaxed_in": "r²SCAN+rVV10", "starting_structure": "a calculated one from the Alexandria database"}, "ground_state": {"method": "r²SCAN+rVV10", "program": "our DFT code", "energy_above_hull_meV_per_atom": 63, "magnetic_order": "none"}, "notes_on_the_results": {"notes": ["Part of Sn 5p lies far down, among the s bands, which pull its lower mark down to −11.5 eV, and can pull its centre too, which comes out at −4.14 eV, so neither is given as a value.", "Within 1.5 eV of the Fermi level the density of states, per eV and atom and averaged over about 0.1 eV, is highest (0.67) at +1.40 eV. Within 1.5 eV of the Fermi level it is lowest (0.034) at +0.65 eV."]}, "run_times": {"this_property": ["Our DFT code, r²SCAN+rVV10 single point with density of states (8 atoms, 225 k-points, 1,600-point k-mesh for the density of states): 45 s on 16 vCPUs (Intel Xeon)."]}}